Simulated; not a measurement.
{"material": "amorphous Mg₂P₂O₇ on Si", "family": "amorphous insulators on silicon, germanium and other cubic channels", "design": {"channel": "Si", "host": "P", "guest": "Mg", "share": 0.5, "nitrogen": 0}, "what": "one cell of amorphous Mg₂P₂O₇", "formula": "Mg22O77P22", "method": "Quenched from the melt with the learned potential PET-MAD, which also gave the vibrations, and relaxed with its cell in r²SCAN (our DFT code). The gap with vibrations is from one snapshot, so its difference from the gap at rest is noisy. A gap is at Γ. It passes over one filled level for every 20 anions, and up to as many empty ones that are spread over fewer than ten atoms. The optical permittivity is from r²SCAN in VASP.", "check_against_measurements": {"summary": "This method failed its check, against internal photoemission from one group on 12 channels and photoemission from seven groups on silicon. Between channels, a change in the insulator's conduction edge over the channel's valence edge was 0.68 eV off (root mean square), where 0.5 was allowed and predicting no change gives 0.70. A change of insulator was 0.69 eV off for electrons, against 0.64, and 0.87 for holes, against 0.92. Without silica, both were about twice as far off as predicting no change. Against internal photoemission, the conduction edges of insulators other than silica lay 0.5 eV too low on silicon, on average, and 0.5 eV too high on germanium. Barriers for holes were 0.7 eV too high on average, and Al₂O₃'s and HfO₂'s on silicon 0.9 to 2.3 eV too high. Nine of the alloy channels weren't compared, SiGe among them. The channel's gap, which the barrier for electrons subtracts, is unchecked, as are the density, the permittivity and the bonds.", "properties": {}}, "caveats": ["By our own rule, a cell is partly crystallised if its cations' strongest Bragg peak is over half a perfect crystal's. Glassy ones have 0.15 to 0.4 of it, and some lie between.", "The hybrid's gaps of these glasses can miss those of real films by about 2 eV either way. Silica's is 9.9 eV against a measured 8.9 (Afanas'ev and Stesmans, 2000)."], "quench_ps": 15.6, "partly_crystallised": false, "density_g_cm3": 2.403, "optical_permittivity_zz": 2.228, "gap_ev": {"r2scan": 5.106, "hse06": 6.225, "dielectric_dependent_pbe0": 9.029, "dielectric_dependent_pbe0_with_vibrations": 8.7}, "cations": {"Mg": {"anions_around": 4.682, "median_bond_angstrom": 2.003}, "P": {"anions_around": 4.0, "median_bond_angstrom": 1.533}}, "largest_force_left_ev_angstrom": 0.047, "structure_from_learned_potential": {"lattice_angstrom": [[11.996, 0.0, 0.0], [0.0, 11.996, 0.0], [0.0, 0.0, 11.996]], "sites_fractional": [["O", 0.3071, 0.896, 0.3411], ["Mg", 0.4037, 0.8322, 0.2023], ["P", 0.0018, 0.6459, 0.5742], ["Mg", 0.7733, 0.6829, 0.7265], ["P", 0.7572, 0.2764, 0.8006], ["O", 0.2848, 0.0772, 0.7063], ["O", 0.3847, 0.9808, 0.1401], ["O", 0.8001, 0.7331, 0.8775], ["O", 0.2559, 0.595, 0.7794], ["P", 0.4011, 0.4466, 0.257], ["O", 0.4798, 0.4809, 0.7451], ["P", 0.0148, 0.3174, 0.0983], ["O", 0.4791, 0.2035, 0.8594], ["O", 0.1637, 0.0099, 0.4374], ["P", 0.885, 0.6932, 0.9584], ["Mg", 0.9595, 0.8875, 0.5546], ["O", 0.8451, 0.5702, 0.3238], ["Mg", 0.0858, 0.3344, 0.351], ["O", 0.5741, 0.4739, 0.5502], ["P", 0.0442, 0.9831, 0.737], ["O", 0.6281, 0.637, 0.2346], ["O", 0.0581, 0.4002, 0.01], ["O", 0.5494, 0.1108, 0.6956], ["O", 0.5043, 0.7845, 0.0803], ["O", 0.6682, 0.5661, 0.715], ["O", 0.5612, 0.1733, 0.4574], ["P", 0.0549, 0.069, 0.3812], ["O", 0.3759, 0.3202, 0.5497], ["P", 0.6322, 0.1763, 0.3473], ["O", 0.4881, 0.4954, 0.1621], ["O", 0.6614, 0.3043, 0.3387], ["O", 0.7391, 0.1075, 0.3539], ["P", 0.5794, 0.1947, 0.7837], ["O", 0.2169, 0.2363, 0.8209], ["O", 0.0574, 0.5326, 0.3171], ["O", 0.6032, 0.9161, 0.489], ["O", 0.32, 0.1558, 0.0618], ["O", 0.1861, 0.5875, 0.0368], ["Mg", 0.5188, 0.3435, 0.4683], ["P", 0.2883, 0.0169, 0.3962], ["O", 0.1916, 0.2407, 0.6107], ["O", 0.6622, 0.7187, 0.4469], ["P", 0.3136, 0.0259, 0.0439], ["Mg", 0.41, 0.1608, 0.2058], ["P", 0.1968, 0.1666, 0.7206], ["O", 0.2382, 0.4367, 0.6552], ["Mg", 0.1595, 0.6395, 0.2421], ["Mg", 0.5201, 0.62, 0.4497], ["P", 0.5567, 0.5375, 0.6618], ["O", 0.0071, 0.7219, 0.9354], ["O", 0.9742, 0.9086, 0.0872], ["O", 0.1233, 0.9135, 0.6632], ["O", 0.4248, 0.7344, 0.3608], ["Mg", 0.054, 0.5451, 0.9323], ["O", 0.6912, 0.1623, 0.8479], ["O", 0.3574, 0.0207, 0.5004], ["P", 0.5077, 0.7025, 0.9882], ["Mg", 0.8212, 0.9741, 0.3635], ["O", 0.4008, 0.3227, 0.2429], ["O", 0.1234, 0.607, 0.6127], ["O", 0.2158, 0.7071, 0.3717], ["O", 0.0779, 0.1137, 0.7143], ["Mg", 0.2195, 0.4239, 0.0868], ["Mg", 0.1001, 0.8623, 0.9678], ["O", 0.3881, 0.6355, 0.9852], ["Mg", 0.2886, 0.9211, 0.6315], ["Mg", 0.7577, 0.7055, 0.3128], ["O", 0.29, 0.4986, 0.2248], ["O", 0.0528, 0.0416, 0.2595], ["O", 0.0575, 0.1894, 0.4091], ["O", 0.681, 0.7965, 0.6446], ["O", 0.6965, 0.464, 0.1386], ["O", 0.6342, 0.3051, 0.7381], ["P", 0.1697, 0.5335, 0.7137], ["O", 0.5919, 0.6032, 0.0252], ["P", 0.2551, 0.3454, 0.5599], ["Mg", 0.8097, 0.4355, 0.0209], ["O", 0.8517, 0.8411, 0.254], ["O", 0.1062, 0.3285, 0.1897], ["O", 0.2345, 0.7735, 0.9478], ["O", 0.4986, 0.6475, 0.6174], ["O", 0.8473, 0.2566, 0.7228], ["Mg", 0.4216, 0.034, 0.7913], ["O", 0.4528, 0.4824, 0.3675], ["Mg", 0.3708, 0.5041, 0.8581], ["Mg", 0.789, 0.3784, 0.2696], ["O", 0.5623, 0.1381, 0.2488], ["Mg", 0.3366, 0.2526, 0.93], ["O", 0.194, 0.3825, 0.4589], ["Mg", 0.5203, 0.7813, 0.7102], ["O", 0.9623, 0.004, 0.4399], ["O", 0.0591, 0.9687, 0.8602], ["O", 0.9248, 0.6608, 0.671], ["O", 0.9233, 0.388, 0.3719], ["P", 0.6845, 0.825, 0.5194], ["O", 0.3116, 0.7948, 0.533], ["O", 0.7664, 0.3529, 0.8982], ["P", 0.9472, 0.5134, 0.3737], ["O", 0.3247, 0.4022, 0.9697], ["O", 0.3602, 0.997, 0.9308], ["O", 0.442, 0.9153, 0.6891], ["O", 0.0292, 0.7367, 0.1933], ["P", 0.3128, 0.7724, 0.4115], ["O", 0.0046, 0.1996, 0.0568], ["O", 0.8034, 0.8614, 0.4852], ["O", 0.285, 0.7276, 0.1481], ["Mg", 0.5138, 0.0329, 0.555], ["O", 0.5338, 0.7335, 0.8717], ["O", 0.0735, 0.4917, 0.7804], ["Mg", 0.0531, 0.0563, 0.103], ["O", 0.9281, 0.9661, 0.6928], ["O", 0.1911, 0.9867, 0.0534], ["O", 0.8883, 0.5653, 0.9717], ["P", 0.935, 0.8111, 0.159], ["O", 0.8511, 0.7406, 0.0792], ["P", 0.2677, 0.6867, 0.0293], ["P", 0.6042, 0.5505, 0.1479], ["O", 0.0149, 0.7447, 0.5006], ["O", 0.9562, 0.543, 0.5034], ["O", 0.8974, 0.359, 0.1385], ["O", 0.3021, 0.1078, 0.3147]]}, "structure_after_r2scan": {"lattice_angstrom": [[11.627, 0.017, 0.147], [0.017, 12.02, 0.187], [0.147, 0.187, 12.111]], "sites_fractional": [["O", 0.3305, 0.8974, 0.3371], ["Mg", 0.4135, 0.8313, 0.1923], ["P", 0.9979, 0.6491, 0.5747], ["Mg", 0.7661, 0.6866, 0.7328], ["P", 0.7586, 0.2792, 0.8121], ["O", 0.2765, 0.0797, 0.7025], ["O", 0.3949, 0.9825, 0.1332], ["O", 0.7964, 0.7326, 0.8814], ["O", 0.2574, 0.5987, 0.7747], ["P", 0.4006, 0.4487, 0.256], ["O", 0.4829, 0.4723, 0.7459], ["P", 0.0184, 0.3168, 0.1045], ["O", 0.4724, 0.1996, 0.8431], ["O", 0.1579, 0.9895, 0.4078], ["P", 0.8841, 0.6924, 0.9605], ["Mg", 0.9497, 0.8872, 0.5658], ["O", 0.8409, 0.5618, 0.3279], ["Mg", 0.0957, 0.3393, 0.3541], ["O", 0.5752, 0.4724, 0.549], ["P", 0.0345, 0.981, 0.7384], ["O", 0.6306, 0.6464, 0.2277], ["O", 0.0599, 0.3998, 0.0132], ["O", 0.5628, 0.1018, 0.6934], ["O", 0.5114, 0.7901, 0.0623], ["O", 0.6749, 0.56, 0.708], ["O", 0.558, 0.1669, 0.4573], ["P", 0.0474, 0.0689, 0.387], ["O", 0.3793, 0.3136, 0.5592], ["P", 0.6344, 0.1759, 0.349], ["O", 0.485, 0.5103, 0.162], ["O", 0.6622, 0.3048, 0.3468], ["O", 0.7442, 0.1075, 0.3537], ["P", 0.5838, 0.1885, 0.7771], ["O", 0.2018, 0.2302, 0.8231], ["O", 0.061, 0.5331, 0.3271], ["O", 0.5887, 0.9075, 0.4842], ["O", 0.3222, 0.1572, 0.0561], ["O", 0.1918, 0.5869, 0.0347], ["Mg", 0.5257, 0.3393, 0.4717], ["P", 0.2901, 0.0146, 0.3845], ["O", 0.1795, 0.2485, 0.6158], ["O", 0.6639, 0.7153, 0.448], ["P", 0.3159, 0.0279, 0.0431], ["Mg", 0.415, 0.1674, 0.1953], ["P", 0.1842, 0.1667, 0.7214], ["O", 0.2414, 0.4391, 0.657], ["Mg", 0.1657, 0.6394, 0.2474], ["Mg", 0.5199, 0.6123, 0.4525], ["P", 0.5593, 0.5327, 0.6607], ["O", 0.0096, 0.7232, 0.9364], ["O", 0.9742, 0.9073, 0.0879], ["O", 0.1113, 0.9157, 0.6561], ["O", 0.4278, 0.7224, 0.3603], ["Mg", 0.0591, 0.5459, 0.9342], ["O", 0.6914, 0.1607, 0.8521], ["O", 0.3452, 0.026, 0.4943], ["P", 0.5178, 0.7044, 0.9772], ["Mg", 0.8392, 0.9782, 0.3548], ["O", 0.3971, 0.3285, 0.2273], ["O", 0.123, 0.6069, 0.6096], ["O", 0.2111, 0.7225, 0.3689], ["O", 0.063, 0.1124, 0.7113], ["Mg", 0.2271, 0.4233, 0.0902], ["Mg", 0.1029, 0.8654, 0.9716], ["O", 0.3959, 0.6361, 0.9788], ["Mg", 0.2798, 0.924, 0.6237], ["Mg", 0.7588, 0.7028, 0.3137], ["O", 0.2847, 0.5027, 0.232], ["O", 0.9995, 0.0414, 0.274], ["O", 0.0822, 0.1857, 0.4001], ["O", 0.677, 0.7956, 0.64], ["O", 0.6983, 0.4672, 0.1449], ["O", 0.6438, 0.2991, 0.7311], ["P", 0.1699, 0.5358, 0.7127], ["O", 0.6035, 0.6069, 0.0216], ["P", 0.2563, 0.3472, 0.5654], ["Mg", 0.8097, 0.4301, 0.0237], ["O", 0.8516, 0.835, 0.2542], ["O", 0.111, 0.3305, 0.1933], ["O", 0.2411, 0.7776, 0.9489], ["O", 0.4957, 0.642, 0.6185], ["O", 0.8664, 0.2669, 0.751], ["Mg", 0.4156, 0.0338, 0.7866], ["O", 0.4556, 0.4721, 0.3656], ["Mg", 0.3731, 0.5066, 0.8576], ["Mg", 0.7917, 0.3847, 0.2772], ["O", 0.5665, 0.1459, 0.249], ["Mg", 0.3301, 0.2536, 0.9211], ["O", 0.2013, 0.3883, 0.4625], ["Mg", 0.5104, 0.7802, 0.7007], ["O", 0.9592, 0.02, 0.4684], ["O", 0.0652, 0.9658, 0.857], ["O", 0.9219, 0.6653, 0.6739], ["O", 0.9266, 0.3851, 0.3853], ["P", 0.6801, 0.8235, 0.5146], ["O", 0.3158, 0.7967, 0.5291], ["O", 0.7449, 0.3539, 0.9083], ["P", 0.9465, 0.5109, 0.3834], ["O", 0.3259, 0.4003, 0.9662], ["O", 0.3554, 0.998, 0.9286], ["O", 0.434, 0.9183, 0.6839], ["O", 0.0322, 0.7309, 0.1881], ["P", 0.3174, 0.7736, 0.4093], ["O", 0.011, 0.199, 0.0674], ["O", 0.8006, 0.8673, 0.4798], ["O", 0.2934, 0.7237, 0.1451], ["Mg", 0.5088, 0.0295, 0.555], ["O", 0.5452, 0.7304, 0.8591], ["O", 0.071, 0.4942, 0.7827], ["Mg", 0.0465, 0.053, 0.1185], ["O", 0.9127, 0.9588, 0.7073], ["O", 0.1903, 0.9876, 0.0644], ["O", 0.8876, 0.5647, 0.9762], ["P", 0.9345, 0.8059, 0.1574], ["O", 0.8483, 0.7392, 0.0802], ["P", 0.2735, 0.687, 0.0278], ["P", 0.6082, 0.5584, 0.1466], ["O", 0.0106, 0.7489, 0.5001], ["O", 0.9483, 0.547, 0.509], ["O", 0.8966, 0.3559, 0.1456], ["O", 0.3035, 0.1068, 0.3024]]}, "run_times": ["r²SCAN and HSE06 on the channel's crystal in our DFT code (8 atoms): 26 s on 16 vCPUs (Intel Xeon).", "melt, quench and vibrations of the glass with PET-MAD, 6 runs (121 atoms): 3,923 to 8,839 s each on 4 vCPUs (AMD EPYC).", "r²SCAN relaxation of the glass in our DFT code, 6 runs (121 atoms): 111 to 966 s each on 16 vCPUs (AMD EPYC, Intel Xeon).", "levels of the glass in our DFT code, once with HSE06 and twice with dielectric-dependent PBE0, 6 runs (121 atoms): 343 to 695 s each on 16 vCPUs (AMD EPYC, Intel Xeon).", "melt and quench of the insulator on the channel with PET-MAD, 10 runs (236 atoms): 563 to 3,127 s each on 16 vCPUs (AMD EPYC, Intel Xeon).", "r²SCAN relaxation of the stack in our DFT code, 10 runs (236 atoms): 130 to 416 s each on 16 vCPUs (AMD EPYC, Intel Xeon)."]}